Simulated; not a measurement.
{"formula": "PtRh5Te12", "space_group": "C2/m", "property": "orbital make-up of the electronic states", "method": {"name": "r²SCAN+rVV10, with Löwdin's projections of the states", "program": "our DFT code", "known_error": "In our tests on 61 crystals, our DFT code and VASP agreed within 0.05 eV on a centre and 1 point on a share nine times in ten, but another choice of orbitals often changes a share by 10 to 60% of itself, and typically moves a centre by 0.1 eV, or by 0.3 for an early metal's d and 0.7 for a metal's p."}, "notes": ["Our DFT code projects the states on free atoms' orbitals, made orthogonal by Löwdin's method, and our own script averages over energy, so counts and shares are approximate.", "A shell's centre is the mean energy of the middle 80% of its filled states, over all its element's atoms, and its marks are the means around their 10% and 90% points. Its count includes its share of the bonds, so a formally empty shell has one too.", "Energies are from the Fermi level, and states are counted down to −12 eV, or −17 for Te 5s and Te 5p. A shell may have gaps between its marks, so its centre is a mean and needn't be a level. Weight in a distant band can pull a mark far out, and the centre too.", "Densities of states are of both spins, and are converged to about 5%, except beside narrow peaks and in dips. Those at the Fermi level are averaged over about 0.1 eV, so beside a steep edge they take in its tail.", "The rest of the states lies in shells that aren't named, such as most elements' outer s, or in no orbital, as between the atoms. Most metals' empty p shells aren't projected on, so their neighbours' counts and shares take in part of that weight.", "These states are calculated without spin–orbit coupling, which would split Pt 5d and Te 5p."], "structure": {"cell": {"a": 6.749, "b": 11.705, "c": 11.672, "beta": 101.06}, "sites": [["Pt", "2a", 0, 0, 0], ["Rh", "2d", 0, 0.5, 0.5], ["Rh", "4g", 0, 0.3333, 0], ["Rh", "4h", 0, 0.1671, 0.5], ["Te", "4i", 0.2068, 0, 0.6218], ["Te", "4i", 0.3789, 0, 0.1227], ["Te", "8j", 0.1282, 0.169, 0.8773], ["Te", "8j", 0.2068, 0.3333, 0.6219]], "relaxed_in": "r²SCAN+rVV10", "starting_structure": "a calculated one from the Alexandria database"}, "values": {"filled_shells": {"Pt 5d": {"electrons_per_atom": 8.9, "centre_eV": -3.96, "lower_mark_eV": -5.7, "upper_mark_eV": -1.9}, "Rh 4d": {"electrons_per_atom": 8.3, "centre_eV": -2.61, "lower_mark_eV": -4.7, "upper_mark_eV": -0.9}, "Te 5s": {"electrons_per_atom": 1.8, "centre_eV": -11.45, "lower_mark_eV": -12.5, "upper_mark_eV": -7.3}, "Te 5p": {"electrons_per_atom": 4.1, "centre_eV": -3.14, "lower_mark_eV": -5.5, "upper_mark_eV": -0.7}}, "states_at_the_fermi_level_per_eV_per_atom": 0.45, "mean_states_per_eV_per_atom_in_ranges_from_the_fermi_level": {"−1.5 to 0 eV": 0.88, "−0.3 to 0 eV": 0.49, "0 to 0.3 eV": 0.39, "0 to 1.5 eV": 0.34}, "shares_at_the_fermi_level_percent": {"Te 5p": 74, "Rh 4d": 20, "Pt 5d": 2, "Te 5s": 1, "the rest": 3}, "states_at_the_fermi_level_per_eV_per_atom_of_its_element": {"Pt 5d": 0.13, "Rh 4d": 0.33, "Te 5s": 0.008, "Te 5p": 0.5}}, "ground_state": {"method": "r²SCAN+rVV10", "program": "our DFT code", "energy_above_hull_meV_per_atom": 57, "magnetic_order": "none"}, "notes_on_the_results": {"notes": ["Within 1.5 eV of the Fermi level the density of states, per eV and atom and averaged over about 0.1 eV, is highest (1.31) at −1.35 eV. Within 1.5 eV of the Fermi level it is lowest (0.15) at +0.80 eV."]}, "run_times": {"this_property": ["Our DFT code, r²SCAN+rVV10 single point with density of states (18 atoms, 108 k-points, 864-point k-mesh for the density of states): 2.8 min on 16 vCPUs (Intel Xeon)."]}}